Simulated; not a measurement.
{"formula": "Zr5TiAu2", "space_group": "P-4m2", "property": "plasma frequency and Fermi velocity", "method": {"name": "r²SCAN", "program": "The DFT code and BoltzTraP2 26.3.1", "known_error": "In our tests on 28 metals, its plasma frequencies missed the measured ones by 13% in the median and were mostly too high, most of all in the magnets Fe and FeSn, at 1.7 and 2.6 times the measured."}, "notes": ["BoltzTraP2 interpolated the bands from 1063 irreducible k-points. The sums over the Fermi surface are at 300 K, without spin–orbit coupling. The plasma frequency is Drude's, unscreened. All electrons are taken to have one mean free path λ, which isn't calculated. Correlations that make electrons heavier are left out.", "These are the figures of the magnetic order that is given, and can change much with that order.", "The remaining notes are on the crystal's structure and ground state.", "r²SCAN can give a metal moments that are too large, or that the real one lacks, and can choose the wrong order."], "values": {"plasma_frequency_eV": 2.64, "rms_fermi_velocity_1e5_m_per_s": 2.53, "resistivity_times_mean_free_path_1e-16_ohm_m2": 19.6, "lowest_plasma_frequency_eV": 2.61, "highest_plasma_frequency_eV": 2.66, "resistivity_times_mean_free_path_along_best_axis_1e-16_ohm_m2": 19.2, "resistivity_times_mean_free_path_along_worst_axis_1e-16_ohm_m2": 19.8}, "structure": {"cell": {"a": 5.448, "c": 5.453}, "sites": [["Zr", "1a", 0, 0, 0], ["Zr", "4k", 0.2481, 0.5, 0.2562], ["Ti", "1d", 0, 0, 0.5], ["Au", "2g", 0, 0.5, 0.7531]], "relaxed_in": "r²SCAN", "starting_structure": "a calculated one from the Open Quantum Materials Database"}, "ground_state": {"method": "r²SCAN", "program": "dft", "energy_above_hull_meV_per_atom": 19, "magnetic_order": "antiferromagnetic"}, "notes_on_the_results": {"notes": ["The plasma frequency is 2.66 eV in the ab plane and 2.61 along c, with a root mean square of 2.64. On their own k-mesh, these sums have 0.84 states per eV and atom at the Fermi level.", "The resistivity times λ is 19.8 × 10⁻¹⁶ Ω m² in the ab plane and 19.2 along c, with a harmonic mean of 19.6."]}, "run_times": {"this_property": ["r²SCAN single point with band energies, 10 runs (16 atoms, 300 k-points, spin-polarised): from 34 s (bands at 30 k-points) to 3.9 min (bands at 531 k-points) on 16 vCPUs (AMD EPYC), summing to 24 min.", "BoltzTraP2, band interpolation and Boltzmann transport, 5 runs (16 atoms, 18 bands): from 4 s (30 irreducible k-points) to 15 s (1,063 irreducible k-points) on 4 vCPUs (AMD EPYC), summing to 38 s.", "Together these used 6.5 vCPU-hours."]}}